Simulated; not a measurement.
{"formula": "AuICl2", "space_group": "Pnma", "property": "orbital make-up of the electronic states", "method": {"name": "r²SCAN+rVV10, with Löwdin's projections of the states", "program": "our DFT code", "known_error": "In our tests on 61 crystals, our DFT code and VASP agreed within 0.05 eV on a centre and 1 point on a share nine times in ten, but another choice of orbitals often changes a share by 10 to 60% of itself, and typically moves a centre by 0.1 eV, or by 0.3 for an early metal's d and 0.7 for a metal's p."}, "notes": ["Our DFT code projects the states on free atoms' orbitals, made orthogonal by Löwdin's method, and our own script averages over energy, so counts and shares are approximate.", "A shell's centre is the mean energy of the middle 80% of its filled states, over all its element's atoms, and its marks are the means around their 10% and 90% points. Its count includes its share of the bonds, so a formally empty shell has one too.", "Energies are from the valence-band top, and states are counted down to −12 eV, or −17 for I 5p and Cl 3p. A shell may have gaps between its marks, so its centre is a mean and needn't be a level. Weight in a distant band can pull a mark far out, and the centre too.", "The shares of the highest filled and the lowest empty state are means over any states that are degenerate with them. Those within 0.3 eV can differ, since a flatter band nearby can outweigh that state.", "The rest of the states lies in shells that aren't named, such as most elements' outer s, or in no orbital, as between the atoms. Most metals' empty p shells aren't projected on, so their neighbours' counts and shares take in part of that weight.", "These states are calculated without spin–orbit coupling, which would split Au 5d and I 5p."], "caution": "The crystal's structure or ground state is in some doubt; see the notes after the results.", "values": {"filled_shells": {"Au 5d": {"electrons_per_atom": 9.2, "centre_eV": -3.9, "lower_mark_eV": -5.5, "upper_mark_eV": -1.7}, "I 5p": {"electrons_per_atom": 4.9, "centre_eV": -2.03, "lower_mark_eV": -5.1, "upper_mark_eV": -0.2}, "Cl 3p": {"electrons_per_atom": 5.4, "centre_eV": -1.91, "lower_mark_eV": -4.9, "upper_mark_eV": -0.3}}, "shares_within_0.3_eV_of_the_valence_band_top_percent": {"Cl 3p": 54, "I 5p": 39, "Au 5d": 5, "the rest": 1}, "shares_within_0.3_eV_of_the_conduction_band_bottom_percent": {"I 5p": 41, "Cl 3p": 29, "Au 5d": 26, "the rest": 4}, "shares_of_the_highest_filled_state_percent": {"Cl 3p": 62, "I 5p": 31, "Au 5d": 6, "the rest": 1}, "shares_of_the_lowest_empty_state_percent": {"I 5p": 44, "Au 5d": 28, "Cl 3p": 23, "the rest": 5}}, "structure": {"cell": {"a": 7.378, "b": 8.618, "c": 7.504}, "sites": [["Au", "4a", 0, 0, 0], ["I", "4c", 0.1927, 0.25, 0.0929], ["Cl", "8d", 0.0551, 0.0468, 0.7037]], "relaxed_in": "r²SCAN+rVV10", "starting_structure": "a calculated one from the Alexandria database"}, "ground_state": {"method": "r²SCAN+rVV10", "program": "our DFT code", "energy_above_hull_meV_per_atom": 32, "magnetic_order": "none"}, "notes_on_the_results": {"notes": ["The remaining notes are on the crystal's structure and ground state.", "The crystal lies 32 meV per atom above another structure of this formula, one from our own calculations in space group C2/m.", "In our tests on compounds of Rh, Ir, Pd, Pt or Au with oxygen or a halogen, so narrow a gap in r²SCAN+rVV10 was typically 45 to 65% narrower than HSE06's, which may itself be too wide."]}, "run_times": {"this_property": ["Our DFT code, r²SCAN+rVV10 single point with density of states (16 atoms, 48 k-points, 448-point k-mesh for the density of states): 58 s on 16 vCPUs (Intel Xeon)."]}}